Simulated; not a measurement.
{"series": "on α-cristobalite SiO₂(101) with 4.9 single silanols per nm²: first SiMe₃(NMe₂) binds at O–H and loses NMe₂ as HNMe₂; and in this step MMe₃ displaces the grafted silyl group, which leaves with Me", "what_changes": "the central atom M", "about": "These values are gathered from the members' own records, and the series may have further members that aren't given here. A pair of members is compared in the methods that have both. The methods disagree on it if two put it in opposite orders, each by more than any stated margin, and it's otherwise too close to tell if one is within that margin. Signs are counted likewise. A percentage is null where the mean size is within the margin. Agreement between methods doesn't show that they're right.", "quantities": [{"quantity": "the barrier from the lowest earlier minimum on the surface to the saddle, in eV", "methods_and_checks": ["Plane-wave PAW DFT on slabs in the DFT code, with no zero-point terms. A learned potential proposed the structures, r²SCAN+rVV10 converged them, and any other method is a single point on those. This sort of step hasn't been checked against measurements. Where 17 of our saddles' energies from the gas were set against experiments, mostly for small molecules on silicon and metals, r²SCAN+rVV10 was off by 0.38 eV on average (70% of their mean size), and too low in 16. On the same structures the error was 0.30 eV (55%) in rev-vdW-DF2, 0.28 eV (51%) in RPBE. RPBE has no dispersion term, so can put a state that dispersion binds, as it does a large adsorbed molecule, far too high. The methods' agreement is therefore also counted without it."], "members": [{"member": "Al (monomer)", "r²SCAN+rVV10": 2.16, "HSE06-D3(BJ)": 2.3, "rev-vdW-DF2": 2.14, "RPBE": 2.58, "ωB97M-V": 2.19}, {"member": "Ga", "r²SCAN+rVV10": 2.56, "HSE06-D3(BJ)": 2.71, "rev-vdW-DF2": 2.53, "RPBE": 2.99, "ωB97M-V": 2.61}, {"member": "In", "r²SCAN+rVV10": 2.16, "HSE06-D3(BJ)": 2.3, "rev-vdW-DF2": 2.11, "RPBE": 2.25, "ωB97M-V": 2.29}], "agreement": {"margin": 0.03, "all methods but RPBE": {"on_each_member's_sign": {"agree": 3, "disagree": 0}, "on_each_pair's_order": {"agree": 2, "disagree": 0, "too_close_to_tell": 1}}, "all methods": {"on_each_member's_sign": {"agree": 3, "disagree": 0}, "on_each_pair's_order": {"agree": 2, "disagree": 1}}, "HSE06-D3(BJ) against r²SCAN+rVV10": {"on_each_member's_sign": {"agree": 3, "disagree": 0}, "on_each_pair's_order": {"agree": 2, "disagree": 0, "too_close_to_tell": 1}, "mean_difference": 0.143, "mean_absolute_difference_as_percent_of_the_mean_size": 6.2, "mean_absolute_difference_in_changes_between_members_as_percent_of_their_mean_size": 2.5}, "rev-vdW-DF2 against r²SCAN+rVV10": {"on_each_member's_sign": {"agree": 3, "disagree": 0}, "on_each_pair's_order": {"agree": 2, "disagree": 0, "too_close_to_tell": 1}, "mean_difference": -0.0333, "mean_absolute_difference_as_percent_of_the_mean_size": 1.5, "mean_absolute_difference_in_changes_between_members_as_percent_of_their_mean_size": 7.5}, "ωB97M-V against r²SCAN+rVV10": {"on_each_member's_sign": {"agree": 3, "disagree": 0}, "on_each_pair's_order": {"agree": 2, "disagree": 0, "too_close_to_tell": 1}, "mean_difference": 0.07, "mean_absolute_difference_as_percent_of_the_mean_size": 3.1, "mean_absolute_difference_in_changes_between_members_as_percent_of_their_mean_size": 25.0}, "RPBE against r²SCAN+rVV10": {"on_each_member's_sign": {"agree": 3, "disagree": 0}, "on_each_pair's_order": {"agree": 2, "disagree": 0, "too_close_to_tell": 1}, "mean_difference": 0.313, "mean_absolute_difference_as_percent_of_the_mean_size": 13.7, "mean_absolute_difference_in_changes_between_members_as_percent_of_their_mean_size": 85.0}}}, {"quantity": "the largest rise on the whole way from the reactants to the products, any desorption included, in eV", "methods_and_checks": ["Plane-wave PAW DFT on slabs in the DFT code, with no zero-point terms. A learned potential proposed the structures, r²SCAN+rVV10 converged them, and any other method is a single point on those. This sort of step hasn't been checked against measurements. Where 17 of our saddles' energies from the gas were set against experiments, mostly for small molecules on silicon and metals, r²SCAN+rVV10 was off by 0.38 eV on average (70% of their mean size), and too low in 16. On the same structures the error was 0.30 eV (55%) in rev-vdW-DF2, 0.28 eV (51%) in RPBE. RPBE has no dispersion term, so can put a state that dispersion binds, as it does a large adsorbed molecule, far too high. The methods' agreement is therefore also counted without it."], "members": [{"member": "Al (monomer)", "r²SCAN+rVV10": 2.16, "HSE06-D3(BJ)": 2.3, "rev-vdW-DF2": 2.14, "RPBE": 2.58, "ωB97M-V": 2.19}, {"member": "Ga", "r²SCAN+rVV10": 2.56, "HSE06-D3(BJ)": 2.71, "rev-vdW-DF2": 2.53, "RPBE": 3.18, "ωB97M-V": 2.61}, {"member": "In", "r²SCAN+rVV10": 2.16, "HSE06-D3(BJ)": 2.3, "rev-vdW-DF2": 2.11, "RPBE": 2.39, "ωB97M-V": 2.29}], "agreement": {"margin": 0.03, "all methods but RPBE": {"on_each_member's_sign": {"agree": 3, "disagree": 0}, "on_each_pair's_order": {"agree": 2, "disagree": 0, "too_close_to_tell": 1}}, "all methods": {"on_each_member's_sign": {"agree": 3, "disagree": 0}, "on_each_pair's_order": {"agree": 2, "disagree": 1}}, "HSE06-D3(BJ) against r²SCAN+rVV10": {"on_each_member's_sign": {"agree": 3, "disagree": 0}, "on_each_pair's_order": {"agree": 2, "disagree": 0, "too_close_to_tell": 1}, "mean_difference": 0.143, "mean_absolute_difference_as_percent_of_the_mean_size": 6.2, "mean_absolute_difference_in_changes_between_members_as_percent_of_their_mean_size": 2.5}, "rev-vdW-DF2 against r²SCAN+rVV10": {"on_each_member's_sign": {"agree": 3, "disagree": 0}, "on_each_pair's_order": {"agree": 2, "disagree": 0, "too_close_to_tell": 1}, "mean_difference": -0.0333, "mean_absolute_difference_as_percent_of_the_mean_size": 1.5, "mean_absolute_difference_in_changes_between_members_as_percent_of_their_mean_size": 7.5}, "ωB97M-V against r²SCAN+rVV10": {"on_each_member's_sign": {"agree": 3, "disagree": 0}, "on_each_pair's_order": {"agree": 2, "disagree": 0, "too_close_to_tell": 1}, "mean_difference": 0.07, "mean_absolute_difference_as_percent_of_the_mean_size": 3.1, "mean_absolute_difference_in_changes_between_members_as_percent_of_their_mean_size": 25.0}, "RPBE against r²SCAN+rVV10": {"on_each_member's_sign": {"agree": 3, "disagree": 0}, "on_each_pair's_order": {"agree": 2, "disagree": 0, "too_close_to_tell": 1}, "mean_difference": 0.423, "mean_absolute_difference_as_percent_of_the_mean_size": 18.5, "mean_absolute_difference_in_changes_between_members_as_percent_of_their_mean_size": 97.5}}}, {"quantity": "the saddle's energy from the gas, in eV", "methods_and_checks": ["Plane-wave PAW DFT on slabs in the DFT code, with no zero-point terms. A learned potential proposed the structures, r²SCAN+rVV10 converged them, and any other method is a single point on those. This sort of step hasn't been checked against measurements. Where 17 of our saddles' energies from the gas were set against experiments, mostly for small molecules on silicon and metals, r²SCAN+rVV10 was off by 0.38 eV on average (70% of their mean size), and too low in 16. On the same structures the error was 0.30 eV (55%) in rev-vdW-DF2, 0.28 eV (51%) in RPBE. RPBE has no dispersion term, so can put a state that dispersion binds, as it does a large adsorbed molecule, far too high. The methods' agreement is therefore also counted without it."], "members": [{"member": "Al (monomer)", "r²SCAN+rVV10": 0.97, "HSE06-D3(BJ)": 1.07, "rev-vdW-DF2": 1.13, "RPBE": 2.48, "ωB97M-V": 1.01}, {"member": "Ga", "r²SCAN+rVV10": 1.7, "HSE06-D3(BJ)": 1.82, "rev-vdW-DF2": 1.84, "RPBE": 3.18, "ωB97M-V": 1.75}, {"member": "In", "r²SCAN+rVV10": 1.22, "HSE06-D3(BJ)": 1.31, "rev-vdW-DF2": 1.34, "RPBE": 2.39, "ωB97M-V": 1.35}], "agreement": {"margin": 0.03, "all methods but RPBE": {"on_each_member's_sign": {"agree": 3, "disagree": 0}, "on_each_pair's_order": {"agree": 3, "disagree": 0}}, "all methods": {"on_each_member's_sign": {"agree": 3, "disagree": 0}, "on_each_pair's_order": {"agree": 2, "disagree": 1}}, "HSE06-D3(BJ) against r²SCAN+rVV10": {"on_each_member's_sign": {"agree": 3, "disagree": 0}, "on_each_pair's_order": {"agree": 3, "disagree": 0}, "mean_difference": 0.103, "mean_absolute_difference_as_percent_of_the_mean_size": 8.0, "mean_absolute_difference_in_changes_between_members_as_percent_of_their_mean_size": 4.1}, "rev-vdW-DF2 against r²SCAN+rVV10": {"on_each_member's_sign": {"agree": 3, "disagree": 0}, "on_each_pair's_order": {"agree": 3, "disagree": 0}, "mean_difference": 0.14, "mean_absolute_difference_as_percent_of_the_mean_size": 10.8, "mean_absolute_difference_in_changes_between_members_as_percent_of_their_mean_size": 5.5}, "ωB97M-V against r²SCAN+rVV10": {"on_each_member's_sign": {"agree": 3, "disagree": 0}, "on_each_pair's_order": {"agree": 3, "disagree": 0}, "mean_difference": 0.0733, "mean_absolute_difference_as_percent_of_the_mean_size": 5.7, "mean_absolute_difference_in_changes_between_members_as_percent_of_their_mean_size": 12.3}, "RPBE against r²SCAN+rVV10": {"on_each_member's_sign": {"agree": 3, "disagree": 0}, "on_each_pair's_order": {"agree": 2, "disagree": 1}, "mean_difference": 1.39, "mean_absolute_difference_as_percent_of_the_mean_size": 106.9, "mean_absolute_difference_in_changes_between_members_as_percent_of_their_mean_size": 46.6}}}, {"quantity": "the adsorption energy, in eV", "methods_and_checks": ["Plane-wave PAW DFT on slabs in the DFT code, with no zero-point terms. A learned potential proposed the structures, r²SCAN+rVV10 converged them, and any other method is a single point on those. This sort of step hasn't been checked against measurements. Where 17 of our saddles' energies from the gas were set against experiments, mostly for small molecules on silicon and metals, r²SCAN+rVV10 was off by 0.38 eV on average (70% of their mean size), and too low in 16. On the same structures the error was 0.30 eV (55%) in rev-vdW-DF2, 0.28 eV (51%) in RPBE. RPBE has no dispersion term, so can put a state that dispersion binds, as it does a large adsorbed molecule, far too high. The methods' agreement is therefore also counted without it."], "members": [{"member": "Al (monomer)", "r²SCAN+rVV10": -1.19, "HSE06-D3(BJ)": -1.23, "rev-vdW-DF2": -1.01, "RPBE": -0.1, "ωB97M-V": -1.18}, {"member": "Ga", "r²SCAN+rVV10": -0.86, "HSE06-D3(BJ)": -0.89, "rev-vdW-DF2": -0.69, "RPBE": 0.19, "ωB97M-V": -0.86}, {"member": "In", "r²SCAN+rVV10": -0.95, "HSE06-D3(BJ)": -0.99, "rev-vdW-DF2": -0.76, "RPBE": 0.14, "ωB97M-V": -0.94}], "agreement": {"margin": 0.03, "all methods but RPBE": {"on_each_member's_sign": {"agree": 3, "disagree": 0}, "on_each_pair's_order": {"agree": 3, "disagree": 0}}, "all methods": {"on_each_member's_sign": {"agree": 1, "disagree": 2}, "on_each_pair's_order": {"agree": 3, "disagree": 0}}, "HSE06-D3(BJ) against r²SCAN+rVV10": {"on_each_member's_sign": {"agree": 3, "disagree": 0}, "on_each_pair's_order": {"agree": 3, "disagree": 0}, "mean_difference": -0.0367, "mean_absolute_difference_as_percent_of_the_mean_size": 3.7, "mean_absolute_difference_in_changes_between_members_as_percent_of_their_mean_size": 3.0}, "rev-vdW-DF2 against r²SCAN+rVV10": {"on_each_member's_sign": {"agree": 3, "disagree": 0}, "on_each_pair's_order": {"agree": 3, "disagree": 0}, "mean_difference": 0.18, "mean_absolute_difference_as_percent_of_the_mean_size": 18.0, "mean_absolute_difference_in_changes_between_members_as_percent_of_their_mean_size": 6.1}, "ωB97M-V against r²SCAN+rVV10": {"on_each_member's_sign": {"agree": 3, "disagree": 0}, "on_each_pair's_order": {"agree": 3, "disagree": 0}, "mean_difference": 0.00667, "mean_absolute_difference_as_percent_of_the_mean_size": 0.7, "mean_absolute_difference_in_changes_between_members_as_percent_of_their_mean_size": 3.0}, "RPBE against r²SCAN+rVV10": {"on_each_member's_sign": {"agree": 1, "disagree": 2}, "on_each_pair's_order": {"agree": 3, "disagree": 0}, "mean_difference": 1.08, "mean_absolute_difference_as_percent_of_the_mean_size": 107.7, "mean_absolute_difference_in_changes_between_members_as_percent_of_their_mean_size": 12.1}}}, {"quantity": "the reaction energy, in eV", "methods_and_checks": ["Plane-wave PAW DFT on slabs in the DFT code, with no zero-point terms. A learned potential proposed the structures, r²SCAN+rVV10 converged them, and any other method is a single point on those. This sort of step hasn't been checked against measurements. Where 17 of our saddles' energies from the gas were set against experiments, mostly for small molecules on silicon and metals, r²SCAN+rVV10 was off by 0.38 eV on average (70% of their mean size), and too low in 16. On the same structures the error was 0.30 eV (55%) in rev-vdW-DF2, 0.28 eV (51%) in RPBE. RPBE has no dispersion term, so can put a state that dispersion binds, as it does a large adsorbed molecule, far too high. The methods' agreement is therefore also counted without it."], "members": [{"member": "Al (monomer)", "r²SCAN+rVV10": -1.14, "HSE06-D3(BJ)": -1.02, "rev-vdW-DF2": -1.01, "RPBE": -0.89, "ωB97M-V": -1.07}, {"member": "Ga", "r²SCAN+rVV10": -0.21, "HSE06-D3(BJ)": -0.07, "rev-vdW-DF2": -0.13, "RPBE": 0.01, "ωB97M-V": -0.14}, {"member": "In", "r²SCAN+rVV10": -0.3, "HSE06-D3(BJ)": -0.16, "rev-vdW-DF2": -0.24, "RPBE": -0.09, "ωB97M-V": -0.21}], "agreement": {"margin": 0.03, "all methods but RPBE": {"on_each_member's_sign": {"agree": 3, "disagree": 0}, "on_each_pair's_order": {"agree": 3, "disagree": 0}}, "all methods": {"on_each_member's_sign": {"agree": 2, "disagree": 0, "too_close_to_tell": 1}, "on_each_pair's_order": {"agree": 3, "disagree": 0}}, "HSE06-D3(BJ) against r²SCAN+rVV10": {"on_each_member's_sign": {"agree": 3, "disagree": 0}, "on_each_pair's_order": {"agree": 3, "disagree": 0}, "mean_difference": 0.133, "mean_absolute_difference_as_percent_of_the_mean_size": 24.2, "mean_absolute_difference_in_changes_between_members_as_percent_of_their_mean_size": 2.2}, "rev-vdW-DF2 against r²SCAN+rVV10": {"on_each_member's_sign": {"agree": 3, "disagree": 0}, "on_each_pair's_order": {"agree": 3, "disagree": 0}, "mean_difference": 0.09, "mean_absolute_difference_as_percent_of_the_mean_size": 16.4, "mean_absolute_difference_in_changes_between_members_as_percent_of_their_mean_size": 7.5}, "ωB97M-V against r²SCAN+rVV10": {"on_each_member's_sign": {"agree": 3, "disagree": 0}, "on_each_pair's_order": {"agree": 3, "disagree": 0}, "mean_difference": 0.0767, "mean_absolute_difference_as_percent_of_the_mean_size": 13.9, "mean_absolute_difference_in_changes_between_members_as_percent_of_their_mean_size": 2.2}, "RPBE against r²SCAN+rVV10": {"on_each_member's_sign": {"agree": 2, "disagree": 0, "too_close_to_tell": 1}, "on_each_pair's_order": {"agree": 3, "disagree": 0}, "mean_difference": 0.227, "mean_absolute_difference_as_percent_of_the_mean_size": 41.2, "mean_absolute_difference_in_changes_between_members_as_percent_of_their_mean_size": 4.3}}}]}